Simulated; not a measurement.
{"formula": "Ba2ScSbO6", "space_group": "Fm-3m", "property": "refractive index and optical absorption", "method": {"name": "r²SCAN by independent particles, moved to HSE06's gap, without excitons, local fields, phonons or spin–orbit coupling", "program": "dft", "known_error": "In our tests on 54 crystals with direct gaps over 1.2 eV, it missed the refractive index measured below the gap by 3% on average, while Abbe numbers were about a quarter too high, and absorption near the edge was often only half the measured."}, "notes": ["If p, d or f levels of Sb form a band edge, spin–orbit coupling mixes them, which can brighten a weak or forbidden transition, though not one that parity forbids.", "The remaining notes are on the crystal's structure and ground state.", "The gap in r²SCAN is typically 20 to 30% too narrow, by our tests."], "structure": {"cell": {"a": 8.222}, "sites": [["Ba", "8c", 0.25, 0.25, 0.25], ["Sc", "4a", 0, 0, 0], ["Sb", "4b", 0.5, 0.5, 0.5], ["O", "24e", 0.257, 0, 0]], "relaxed_in": "r²SCAN", "starting_structure": "a calculated one from the Materials Cloud three-dimensional crystals database, as copied in the data set Massive Atomic Diversity"}, "values": {"refractive_index_at_long_wavelengths": 1.97, "electronic_permittivity": 3.87, "refractive_index_at_589_nm": 2.0, "abbe_number": 44, "onset_of_direct_absorption_at_1_per_μm_eV": 6.15, "onset_above_band_gap_eV": 0.81, "onset_of_direct_absorption_at_10_per_μm_eV": 6.39, "direct_absorption_at_589_nm_per_μm": 0, "efficiency_of_an_ideal_solar_cell_0.5_μm_thick_by_direct_absorption_percent": 0.0}, "ground_state": {"method": "r²SCAN", "program": "dft", "energy_above_hull_meV_per_atom": 0, "magnetic_order": "none"}, "notes_on_the_results": {"notes": ["Every transition is moved up by 1.16 eV, which makes the least direct gap 5.40 eV, as in HSE06. The band gap in HSE06 is 5.35 eV, and without phonons nothing is absorbed between the two.", "The transition across r²SCAN's least direct gap, at X, is forbidden or nearly so: its Kane energy 2|p|²/m is under 0.01 eV. The first transition at that point whose mean Kane energy is 1 eV or more lies 1.12 eV higher.", "Direct absorption that is under 1 per μm, but can still matter in a thick piece, begins at the least direct gap of 5.40 eV.", "Up to 12 eV, the mean ε₂, smoothed, has peaks of 5.4 at 6.9 eV and 7.7 at 10.0 eV.", "The onsets share the error of HSE06's gap. In our tests on crystals other than halides to which it gave 4 to 6 eV, HSE06 missed 14 measured band gaps by 0.4 eV on average, nearly always too narrow, and 28 edges of absorption by as much, either way."]}, "run_times": {"this_property": ["HSE06 single point (10 atoms, 4×4×4 k-mesh): 10 s on 16 vCPUs (AMD EPYC).", "r²SCAN single point with independent-particle optics, 2 runs (10 atoms, 5×5×5 k-mesh): 6 s (1 k-point for the optics, 33 empty bands) and 1.8 min (46 empty bands) on 4 vCPUs.", "Together these used 10 vCPU-minutes."]}}